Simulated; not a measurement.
{"series": "A free film of antipolar orthorhombic (Pbca) Hf0.5Zr0.5O2 with (201) faces, 8 layers of cations thick, at its crystal's own lattice, with both faces ended alike", "what_changes": "the ending", "about": "These values are gathered from the members' own records, and the series may have further members that aren't given here. A pair of members is compared in the methods that have both. The methods disagree on it if two put it in opposite orders, each by more than any stated margin, and it's otherwise too close to tell if one is within that margin. Signs are counted likewise. A percentage is null where the mean size is within the margin. Agreement between methods doesn't show that they're right.", "quantities": [{"quantity": "the film's gap, in eV", "methods_and_checks": [{"for": ["bare"], "about": "Single points, in VASP unless another code is named, on r²SCAN+rVV10 structures that the learned potential PET-MAD searched, at 0 K with static nuclei. One-shot HSE06 is HSE06's energy and levels on r²SCAN+rVV10's orbitals, without self-consistency. The crystals' ionisation energies in HSE06, one-shot or self-consistent, against 9 from photoemission on oxides and GaN: 7% off on average (our mark is 10%), and 3 are too large in size; the changes between them are 71% off (mark 50%), and 24 of 27 go the right way. This missed our marks. A search with twice the effort, from another seed, found a lower form, by over 0.02 J/m², in 0 of 40 bare films that keep their phase. The largest gain was 0.00 J/m², or 0% of their mean surface energy. The records give the forms so found, but a film with no such start may have missed as much. One-shot gaps are wider than self-consistent ones by 10% in TiO2, 32% in CeO2, and within 5% of them in our other compounds that had both."}, {"for": ["3 × (H2O taken up) on each face", "6 × (H2O taken up) on each face"], "about": "Single points, in VASP unless another code is named, on r²SCAN+rVV10 structures that the learned potential PET-MAD searched, at 0 K with static nuclei. One-shot HSE06 is HSE06's energy and levels on r²SCAN+rVV10's orbitals, without self-consistency. The crystals' ionisation energies in HSE06, one-shot or self-consistent, against 9 from photoemission on oxides and GaN: 7% off on average (our mark is 10%), and 3 are too large in size; the changes between them are 71% off (mark 50%), and 24 of 27 go the right way. This missed our marks. A search with twice the effort, from another seed, found a lower form, by over 0.02 J/m², in 3 of 34 films with an ending or moved ions that keep their phase. The largest gain was 0.09 J/m², or 8% of their mean surface energy. The records give the forms so found, but a film with no such start may have missed as much. With hydrogen on the faces, the levels depend on which of several nearly tied arrangements is lowest. In 33 of our first 94 watered films with several forms, those within 0.1 eV of each other differed by over 0.5 eV in the vacuum's step, and by up to 1.9 eV, or 30% of an ionisation energy. One-shot gaps are wider than self-consistent ones by 10% in TiO2, 32% in CeO2, and within 5% of them in our other compounds that had both."}], "members": [{"member": "bare", "r²SCAN+rVV10": 4.09, "one-shot HSE06": 5.28}, {"member": "3 × (H2O taken up) on each face", "r²SCAN+rVV10": 4.44, "one-shot HSE06": 5.7}, {"member": "6 × (H2O taken up) on each face", "note": "Some of its molecules are on no cation, and its levels depend on how those are turned, so they aren't compared."}], "agreement": {"margin": 0.05, "one-shot HSE06 against r²SCAN+rVV10": {"on_each_member's_sign": {"agree": 2, "disagree": 0}, "on_each_pair's_order": {"agree": 1, "disagree": 0}, "mean_difference": 1.23, "mean_absolute_difference_as_percent_of_the_mean_size": 28.7, "mean_absolute_difference_in_changes_between_members_as_percent_of_their_mean_size": 20.0}}}, {"quantity": "the crystal's ionisation energy through the film's faces, as their mean, in eV", "methods_and_checks": [{"for": ["bare"], "about": "Single points, in VASP unless another code is named, on r²SCAN+rVV10 structures that the learned potential PET-MAD searched, at 0 K with static nuclei. One-shot HSE06 is HSE06's energy and levels on r²SCAN+rVV10's orbitals, without self-consistency. The crystals' ionisation energies in HSE06, one-shot or self-consistent, against 9 from photoemission on oxides and GaN: 7% off on average (our mark is 10%), and 3 are too large in size; the changes between them are 71% off (mark 50%), and 24 of 27 go the right way. This missed our marks. A search with twice the effort, from another seed, found a lower form, by over 0.02 J/m², in 0 of 40 bare films that keep their phase. The largest gain was 0.00 J/m², or 0% of their mean surface energy. The records give the forms so found, but a film with no such start may have missed as much. One-shot gaps are wider than self-consistent ones by 10% in TiO2, 32% in CeO2, and within 5% of them in our other compounds that had both."}, {"for": ["3 × (H2O taken up) on each face", "6 × (H2O taken up) on each face"], "about": "Single points, in VASP unless another code is named, on r²SCAN+rVV10 structures that the learned potential PET-MAD searched, at 0 K with static nuclei. One-shot HSE06 is HSE06's energy and levels on r²SCAN+rVV10's orbitals, without self-consistency. The crystals' ionisation energies in HSE06, one-shot or self-consistent, against 9 from photoemission on oxides and GaN: 7% off on average (our mark is 10%), and 3 are too large in size; the changes between them are 71% off (mark 50%), and 24 of 27 go the right way. This missed our marks. A search with twice the effort, from another seed, found a lower form, by over 0.02 J/m², in 3 of 34 films with an ending or moved ions that keep their phase. The largest gain was 0.09 J/m², or 8% of their mean surface energy. The records give the forms so found, but a film with no such start may have missed as much. With hydrogen on the faces, the levels depend on which of several nearly tied arrangements is lowest. In 33 of our first 94 watered films with several forms, those within 0.1 eV of each other differed by over 0.5 eV in the vacuum's step, and by up to 1.9 eV, or 30% of an ionisation energy. One-shot gaps are wider than self-consistent ones by 10% in TiO2, 32% in CeO2, and within 5% of them in our other compounds that had both."}], "members": [{"member": "bare", "r²SCAN+rVV10": 6.49, "one-shot HSE06": 7.24}, {"member": "3 × (H2O taken up) on each face", "r²SCAN+rVV10": 7.12, "one-shot HSE06": 7.88}, {"member": "6 × (H2O taken up) on each face", "note": "Some of its molecules are on no cation, and its levels depend on how those are turned, so they aren't compared."}], "agreement": {"margin": 0.05, "one-shot HSE06 against r²SCAN+rVV10": {"on_each_member's_sign": {"agree": 2, "disagree": 0}, "on_each_pair's_order": {"agree": 1, "disagree": 0}, "mean_difference": 0.755, "mean_absolute_difference_as_percent_of_the_mean_size": 11.1, "mean_absolute_difference_in_changes_between_members_as_percent_of_their_mean_size": 1.6}}}, {"quantity": "the mean surface stress, in N/m", "methods_and_checks": [{"for": ["bare"], "about": "Single points, in VASP unless another code is named, on r²SCAN+rVV10 structures that the learned potential PET-MAD searched, at 0 K with static nuclei. One-shot HSE06 is HSE06's energy and levels on r²SCAN+rVV10's orbitals, without self-consistency. It hasn't been checked against measurements. A search with twice the effort, from another seed, found a lower form, by over 0.02 J/m², in 0 of 40 bare films that keep their phase. The largest gain was 0.00 J/m², or 0% of their mean surface energy. The records give the forms so found, but a film with no such start may have missed as much."}, {"for": ["3 × (H2O taken up) on each face", "6 × (H2O taken up) on each face"], "about": "Single points, in VASP unless another code is named, on r²SCAN+rVV10 structures that the learned potential PET-MAD searched, at 0 K with static nuclei. One-shot HSE06 is HSE06's energy and levels on r²SCAN+rVV10's orbitals, without self-consistency. It hasn't been checked against measurements. A search with twice the effort, from another seed, found a lower form, by over 0.02 J/m², in 3 of 34 films with an ending or moved ions that keep their phase. The largest gain was 0.09 J/m², or 8% of their mean surface energy. The records give the forms so found, but a film with no such start may have missed as much."}], "members": [{"member": "bare", "r²SCAN+rVV10": 3.21}, {"member": "3 × (H2O taken up) on each face", "r²SCAN+rVV10": 0.14}, {"member": "6 × (H2O taken up) on each face", "note": "Some of its molecules are on no cation, and its levels depend on how those are turned, so they aren't compared.", "r²SCAN+rVV10": -0.03}]}, {"quantity": "the mean surface energy of its two faces, against free H2O at 0 K, in J/m²", "methods_and_checks": ["Single points, in VASP unless another code is named, on r²SCAN+rVV10 structures that the learned potential PET-MAD searched, at 0 K with static nuclei. One-shot HSE06 is HSE06's energy and levels on r²SCAN+rVV10's orbitals, without self-consistency. r²SCAN+rVV10's adsorption energies of water, with no vibrations, against 10 heats measured on oxides' powders: 39% off on average (our mark is 25%), and 10 are too large in size; the changes between them are 59% off (mark 50%), and 26 of 33 go the right way. This missed our marks. r²SCAN+rVV10's adsorption energies of water and ammonia, with no vibrations, against 6 from thermal desorption off single faces of TiO2 and MgO: 24% off on average (our mark is 25%), and 5 are too large in size; the changes between them are 40% off (mark 50%), and 6 of 6 go the right way. This met our marks. r²SCAN+rVV10's surface energies with water, against 7 measured on powders: 62% off on average (our mark is 25%), and 0 are too large in size; the changes between them are 92% off (mark 50%), and 13 of 17 go the right way. This missed our marks. A search with twice the effort, from another seed, found a lower form, by over 0.02 J/m², in 3 of 34 films with an ending or moved ions that keep their phase. The largest gain was 0.09 J/m², or 8% of their mean surface energy. The records give the forms so found, but a film with no such start may have missed as much."], "members": [{"member": "3 × (H2O taken up) on each face", "r²SCAN+rVV10": 0.678, "r²SCAN": 0.507, "PBEsol": 0.452, "LDA": 0.457, "one-shot HSE06": 0.46}, {"member": "6 × (H2O taken up) on each face", "note": "Some of its molecules are on no cation, and its levels depend on how those are turned, so they aren't compared.", "r²SCAN+rVV10": -0.059, "r²SCAN": -0.131, "PBEsol": -0.194, "LDA": -0.44, "one-shot HSE06": -0.056}], "agreement": {"margin": 0.02, "all methods": {"on_each_member's_sign": {"agree": 2, "disagree": 0}, "on_each_pair's_order": {"agree": 1, "disagree": 0}}, "r²SCAN against r²SCAN+rVV10": {"on_each_member's_sign": {"agree": 2, "disagree": 0}, "on_each_pair's_order": {"agree": 1, "disagree": 0}, "mean_difference": -0.122, "mean_absolute_difference_as_percent_of_the_mean_size": 33.0, "mean_absolute_difference_in_changes_between_members_as_percent_of_their_mean_size": 13.4}, "PBEsol against r²SCAN+rVV10": {"on_each_member's_sign": {"agree": 2, "disagree": 0}, "on_each_pair's_order": {"agree": 1, "disagree": 0}, "mean_difference": -0.181, "mean_absolute_difference_as_percent_of_the_mean_size": 49.0, "mean_absolute_difference_in_changes_between_members_as_percent_of_their_mean_size": 12.3}, "LDA against r²SCAN+rVV10": {"on_each_member's_sign": {"agree": 2, "disagree": 0}, "on_each_pair's_order": {"agree": 1, "disagree": 0}, "mean_difference": -0.301, "mean_absolute_difference_as_percent_of_the_mean_size": 81.7, "mean_absolute_difference_in_changes_between_members_as_percent_of_their_mean_size": 21.7}, "one-shot HSE06 against r²SCAN+rVV10": {"on_each_member's_sign": {"agree": 2, "disagree": 0}, "on_each_pair's_order": {"agree": 1, "disagree": 0}, "mean_difference": -0.108, "mean_absolute_difference_as_percent_of_the_mean_size": 30.0, "mean_absolute_difference_in_changes_between_members_as_percent_of_their_mean_size": 30.0}}}, {"quantity": "the film's energy over the compound's usual crystal, against free H2O at 0 K, in meV per cation", "methods_and_checks": ["Single points, in VASP unless another code is named, on r²SCAN+rVV10 structures that the learned potential PET-MAD searched, at 0 K with static nuclei. One-shot HSE06 is HSE06's energy and levels on r²SCAN+rVV10's orbitals, without self-consistency. r²SCAN+rVV10's adsorption energies of water, with no vibrations, against 10 heats measured on oxides' powders: 39% off on average (our mark is 25%), and 10 are too large in size; the changes between them are 59% off (mark 50%), and 26 of 33 go the right way. This missed our marks. r²SCAN+rVV10's adsorption energies of water and ammonia, with no vibrations, against 6 from thermal desorption off single faces of TiO2 and MgO: 24% off on average (our mark is 25%), and 5 are too large in size; the changes between them are 40% off (mark 50%), and 6 of 6 go the right way. This met our marks. r²SCAN+rVV10's surface energies with water, against 7 measured on powders: 62% off on average (our mark is 25%), and 0 are too large in size; the changes between them are 92% off (mark 50%), and 13 of 17 go the right way. This missed our marks. A search with twice the effort, from another seed, found a lower form, by over 0.02 J/m², in 3 of 34 films with an ending or moved ions that keep their phase. The largest gain was 0.09 J/m², or 8% of their mean surface energy. The records give the forms so found, but a film with no such start may have missed as much."], "members": [{"member": "3 × (H2O taken up) on each face", "r²SCAN+rVV10": 219.1, "r²SCAN": 188.4, "PBEsol": 172.3, "LDA": 159.8, "one-shot HSE06": 188.6}, {"member": "6 × (H2O taken up) on each face", "note": "Some of its molecules are on no cation, and its levels depend on how those are turned, so they aren't compared.", "r²SCAN+rVV10": 4.4, "r²SCAN": 2.8, "PBEsol": -15.5, "LDA": -101.2, "one-shot HSE06": 38.6}], "agreement": {"margin": 3.0, "all methods": {"on_each_member's_sign": {"agree": 1, "disagree": 1}, "on_each_pair's_order": {"agree": 1, "disagree": 0}}, "r²SCAN against r²SCAN+rVV10": {"on_each_member's_sign": {"agree": 1, "disagree": 0, "too_close_to_tell": 1}, "on_each_pair's_order": {"agree": 1, "disagree": 0}, "mean_difference": -16.1, "mean_absolute_difference_as_percent_of_the_mean_size": 14.5, "mean_absolute_difference_in_changes_between_members_as_percent_of_their_mean_size": 13.6}, "PBEsol against r²SCAN+rVV10": {"on_each_member's_sign": {"agree": 1, "disagree": 1}, "on_each_pair's_order": {"agree": 1, "disagree": 0}, "mean_difference": -33.3, "mean_absolute_difference_as_percent_of_the_mean_size": 29.8, "mean_absolute_difference_in_changes_between_members_as_percent_of_their_mean_size": 12.5}, "LDA against r²SCAN+rVV10": {"on_each_member's_sign": {"agree": 1, "disagree": 1}, "on_each_pair's_order": {"agree": 1, "disagree": 0}, "mean_difference": -82.4, "mean_absolute_difference_as_percent_of_the_mean_size": 73.8, "mean_absolute_difference_in_changes_between_members_as_percent_of_their_mean_size": 21.6}, "one-shot HSE06 against r²SCAN+rVV10": {"on_each_member's_sign": {"agree": 2, "disagree": 0}, "on_each_pair's_order": {"agree": 1, "disagree": 0}, "mean_difference": 1.85, "mean_absolute_difference_as_percent_of_the_mean_size": 28.9, "mean_absolute_difference_in_changes_between_members_as_percent_of_their_mean_size": 30.1}}}, {"quantity": "the energy of the change from the bare film, against free H2O at 0 K, in eV for each (H2O taken up)", "methods_and_checks": ["Single points, in VASP unless another code is named, on r²SCAN+rVV10 structures that the learned potential PET-MAD searched, at 0 K with static nuclei. One-shot HSE06 is HSE06's energy and levels on r²SCAN+rVV10's orbitals, without self-consistency. r²SCAN+rVV10's adsorption energies of water, with no vibrations, against 10 heats measured on oxides' powders: 39% off on average (our mark is 25%), and 10 are too large in size; the changes between them are 59% off (mark 50%), and 26 of 33 go the right way. This missed our marks. r²SCAN+rVV10's adsorption energies of water and ammonia, with no vibrations, against 6 from thermal desorption off single faces of TiO2 and MgO: 24% off on average (our mark is 25%), and 5 are too large in size; the changes between them are 40% off (mark 50%), and 6 of 6 go the right way. This met our marks. r²SCAN+rVV10's surface energies with water, against 7 measured on powders: 62% off on average (our mark is 25%), and 0 are too large in size; the changes between them are 92% off (mark 50%), and 13 of 17 go the right way. This missed our marks. A search with twice the effort, from another seed, found a lower form, by over 0.02 J/m², in 3 of 34 films with an ending or moved ions that keep their phase. The largest gain was 0.09 J/m², or 8% of their mean surface energy. The records give the forms so found, but a film with no such start may have missed as much."], "members": [{"member": "3 × (H2O taken up) on each face", "r²SCAN+rVV10": -1.861, "r²SCAN": -1.746, "PBEsol": -1.671, "LDA": -2.04, "one-shot HSE06": -1.645}, {"member": "6 × (H2O taken up) on each face", "note": "Some of its molecules are on no cation, and its levels depend on how those are turned, so they aren't compared.", "r²SCAN+rVV10": -1.503, "r²SCAN": -1.368, "PBEsol": -1.336, "LDA": -1.716, "one-shot HSE06": -1.223}], "agreement": {"margin": 0.03, "all methods": {"on_each_member's_sign": {"agree": 2, "disagree": 0}, "on_each_pair's_order": {"agree": 1, "disagree": 0}}, "r²SCAN against r²SCAN+rVV10": {"on_each_member's_sign": {"agree": 2, "disagree": 0}, "on_each_pair's_order": {"agree": 1, "disagree": 0}, "mean_difference": 0.125, "mean_absolute_difference_as_percent_of_the_mean_size": 7.4, "mean_absolute_difference_in_changes_between_members_as_percent_of_their_mean_size": 5.6}, "PBEsol against r²SCAN+rVV10": {"on_each_member's_sign": {"agree": 2, "disagree": 0}, "on_each_pair's_order": {"agree": 1, "disagree": 0}, "mean_difference": 0.178, "mean_absolute_difference_as_percent_of_the_mean_size": 10.6, "mean_absolute_difference_in_changes_between_members_as_percent_of_their_mean_size": 6.4}, "LDA against r²SCAN+rVV10": {"on_each_member's_sign": {"agree": 2, "disagree": 0}, "on_each_pair's_order": {"agree": 1, "disagree": 0}, "mean_difference": -0.196, "mean_absolute_difference_as_percent_of_the_mean_size": 11.7, "mean_absolute_difference_in_changes_between_members_as_percent_of_their_mean_size": 9.5}, "one-shot HSE06 against r²SCAN+rVV10": {"on_each_member's_sign": {"agree": 2, "disagree": 0}, "on_each_pair's_order": {"agree": 1, "disagree": 0}, "mean_difference": 0.248, "mean_absolute_difference_as_percent_of_the_mean_size": 14.7, "mean_absolute_difference_in_changes_between_members_as_percent_of_their_mean_size": 17.9}}}]}